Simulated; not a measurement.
{"formula": "La2PdPt6B", "space_group": "R-3m", "property": "electric field gradients and quadrupole couplings", "method": {"name": "r²SCAN", "program": "our DFT code", "known_error": "These runs use's own PAW data, which differ from the ground state's."}, "notes": ["The gradients are for atoms at rest. Vzz is the tensor's principal value of largest size. A coupling is the size of eQVzz/h, for the isotope's tabulated quadrupole moment Q (Stone, IAEA, INDC(NDS)-0833, 2021).", "Spin–orbit coupling is left out, which can move the gradients at and beside Pt. In our tests it moved some heavy elements' by next to nothing, and Bi's in Bi₂Se₃ by over half.", "We haven't compared a gradient at Pt with measurement, so the known error doesn't cover it."], "caution": "Some of these results are doubtful; see the notes after them.", "structure": {"cell": {"a": 5.61, "c": 20.664}, "sites": [["La", "6c", 0, 0, 0.2876], ["Pd", "3a", 0, 0, 0], ["Pt", "18h", 0.1613, 0.8387, 0.1055], ["B", "3b", 0, 0, 0.5]], "relaxed_in": "r²SCAN", "starting_structure": "a calculated one from the Alexandria database"}, "values": {"sites": {"La": {"Vzz_1e21_V_per_m2": 6.7, "asymmetry": 0.0, "isotope": "139La", "quadrupole_coupling_size_MHz": 33.4, "highest_NQR_line_MHz": 7.15}, "Pd": {"Vzz_1e21_V_per_m2": -11.1, "asymmetry": 0.0, "isotope": "105Pd", "quadrupole_coupling_size_MHz": 177, "highest_NQR_line_MHz": 53.2}, "Pt": {"Vzz_1e21_V_per_m2": -27.7, "asymmetry": 0.44, "Vzz_axis": "at 15° to its shortest bond (to B)"}, "B": {"Vzz_1e21_V_per_m2": -0.14, "asymmetry": 0.0, "isotope": "11B", "quadrupole_coupling_size_MHz": 0.142, "highest_NQR_line_MHz": 0.071}}}, "ground_state": {"method": "r²SCAN", "program": "our DFT code", "energy_above_hull_meV_per_atom": 71, "magnetic_order": "none"}, "notes_on_the_results": {"notes": ["By Löwdin's projections in our DFT code, Pt's d orbitals hold 8.95 electrons, and dxy + dx²−y² − (dxz + dyz)/2 − dz² is +0.22, with z along the axis of Vzz. These counts move charge from anions to cations, so they compare only between sites with like neighbours, and to about 0.03 electron. A positive imbalance makes Vzz more positive, but uneven p orbitals, which aren't counted, often outweigh it.", "The gradient at Pd and Pt is what is left of large parts that cancel. In our repeats of gradients over 0.3 × 10²¹ V/m² that passed our other checks, our DFT code's and VASP's sizes differed by over a quarter at 3 of 36 sites of Pd.", "At La, Pd and B, a coarser mesh of k-points may change the gradient by up to a quarter, or by 0.04 × 10²¹ V/m² where it is small."]}, "run_times": {"this_property": ["Our DFT code, r²SCAN single point with electric field gradients (10 atoms, 2,560 k-points): 2.2 min on 4 vCPUs (Intel Xeon).", "Our DFT code, r²SCAN single point with electric field gradients on a coarser k-mesh as a check (10 atoms, 1,372 k-points): 58 s on 4 vCPUs (Intel Xeon).", "Our DFT code, r²SCAN single point (10 atoms, 675 k-points): 17 s on 4 vCPUs (AMD EPYC).", "Together these used 14 vCPU-minutes."]}}